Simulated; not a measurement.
{"formula": "Sr2Pt6BP", "space_group": "R-3m", "property": "Bader charges", "method": {"name": "r²SCAN, with Bader's analysis of the density", "program": "our DFT code", "known_error": "In our tests on over 100 crystals, our DFT code's and VASP's mean charges of an element differed by 0.01 e in the median, and by about 0.3 e at most, in perchlorates, where our DFT code's match a calculation with all the electrons."}, "notes": ["A Bader charge is not an oxidation state: in a salt it's usually smaller, and in an alloy it also counts how the atoms share the space.", "Our own script averages the atoms' charges, and gives any maximum of the density on a bond between two like atoms of a non-metal or metalloid to those atoms.", "Electrons between the atoms, as in an electride, count as an atom's unless the density has a maximum there.", "The values leave out spin–orbit coupling."], "values": {"mean_charges_e": {"Sr": 1.43, "Pt": -0.51, "B": 0.21, "P": 0.0}, "mean_basin_volumes_Å3": {"Sr": 16.8, "Pt": 20.8, "B": 6.0, "P": 14.2}}, "structure": {"cell": {"a": 5.954, "c": 17.487}, "sites": [["Sr", "6c", 0, 0, 0.2174], ["Pt", "18h", 0.1532, 0.8468, 0.6057], ["B", "3a", 0, 0, 0], ["P", "3b", 0, 0, 0.5]], "relaxed_in": "r²SCAN", "starting_structure": "a calculated one from the Alexandria database"}, "ground_state": {"method": "r²SCAN", "program": "our DFT code", "energy_above_hull_meV_per_atom": 59, "magnetic_order": "none"}, "run_times": {"this_property": ["Our DFT code, r²SCAN single point with Bader charges (10 atoms, 675 k-points): 51 s on 4 vCPUs (AMD EPYC)."]}}